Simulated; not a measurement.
{"formula": "Ra2CuMn(P2O7)2", "space_group": "P1", "property": "refractive index and optical absorption", "method": {"name": "r²SCAN+U by independent particles, moved to HSE06's gap, without excitons, local fields, phonons or spin–orbit coupling", "program": "dft", "known_error": "We have no test on magnets, and in our tests on 54 other crystals with direct gaps over 1.2 eV, it missed the refractive index measured below the gap by 3% on average."}, "notes": ["The onsets share the error of HSE06's gap. In our tests on 44 magnetic insulators of 3d metals, HSE06 missed the measured gap, mostly an edge of absorption, by 0.7 eV on average, and was usually too wide.", "The remaining notes are on the crystal's structure and ground state.", "Nearly all the compounds of Ra from which the hull is built are copies of like elements' compounds, so a missing competing phase is likelier than usual.", "r²SCAN binds monovalent Cu in oxides too weakly against divalent Cu and the metal, by about 0.1 eV for each Cu atom in our test against measurement. So it makes Cu₂O unstable against CuO and Cu, though the real one is stable.", "r²SCAN+U can choose the wrong magnetic order, or give one to a crystal that really has none."], "caution": "Some of these results are doubtful; see the notes after them.", "structure": {"cell": {"a": 5.337, "b": 7.516, "c": 7.76, "alpha": 102.7, "beta": 91.12, "gamma": 94.13}, "sites": [["Ra", "1a", 0, 0, 0], ["Ra", "1a", 0.4154, 0.5495, 0.8603], ["Cu", "1a", 0.0161, 0.1329, 0.5315], ["Mn", "1a", 0.4061, 0.3887, 0.3356], ["P", "1a", 0.501, 0.9674, 0.3366], ["P", "1a", 0.5081, 0.039, 0.7072], ["P", "1a", 0.9167, 0.5088, 0.1485], ["P", "1a", 0.9279, 0.5864, 0.5315], ["O", "1a", 0.1127, 0.437, 0.5243], ["O", "1a", 0.1402, 0.3897, 0.1302], ["O", "1a", 0.2822, 0.1573, 0.7174], ["O", "1a", 0.2987, 0.1098, 0.3508], ["O", "1a", 0.4448, 0.8104, 0.184], ["O", "1a", 0.4825, 0.8971, 0.5177], ["O", "1a", 0.5006, 0.931, 0.8492], ["O", "1a", 0.6585, 0.5069, 0.5394], ["O", "1a", 0.6691, 0.3917, 0.1372], ["O", "1a", 0.7588, 0.154, 0.7127], ["O", "1a", 0.7643, 0.0653, 0.3389], ["O", "1a", 0.9242, 0.6275, 0.0144], ["O", "1a", 0.9464, 0.6449, 0.3416], ["O", "1a", 1.0002, 0.7537, 0.6722]], "relaxed_in": "r²SCAN+U (U = 1.7 eV on Mn)", "starting_structure": "a guess, made by putting other elements into another crystal's structure, with its cell estimated from like compounds, by learned potentials and a fit to DFT's volumes"}, "values": {"refractive_index_at_long_wavelengths": 1.67, "electronic_permittivity": 2.8, "refractive_index_at_589_nm": 1.69, "refractive_index_at_589_nm_by_polarisation": {"at 6° from b": 1.65, "perpendicular to the ab plane": 1.69, "nearly perpendicular to the bc plane": 1.74}, "birefringence_at_long_wavelengths": 0.064, "birefringence_at_589_nm": 0.082, "abbe_number": null, "onset_of_direct_absorption_at_1_per_μm_eV": 2.62, "onset_above_band_gap_eV": 0.02, "onset_of_direct_absorption_at_10_per_μm_eV": 5.09, "direct_absorption_at_589_nm_per_μm": 0, "efficiency_of_an_ideal_solar_cell_0.5_μm_thick_by_direct_absorption_percent": 1.8}, "ground_state": {"method": "r²SCAN+U", "program": "dft", "energy_above_hull_meV_per_atom": 5, "magnetic_order": "antiferromagnetic"}, "notes_on_the_results": {"notes": ["Every transition is moved up by 1.93 eV, which makes the least direct gap 2.62 eV, as in HSE06. That is also its band gap, to within 0.02 eV.", "The transition across r²SCAN+U's least direct gap is forbidden or nearly so: its Kane energy 2|p|²/m is under 0.01 eV. No transition at that point up to 3.0 eV higher has a mean Kane energy of 1 eV.", "Some polarisation reaches 1 per μm at 2.62 eV, and each has done so by 4.22 eV. But they don't all reach it at once until 5.01 eV.", "Up to 10 eV, the mean ε₂, smoothed by 0.1 eV, has peaks of 0.11 at 2.6 eV, 0.39 at 4.1 eV, 0.64 at 5.1 eV and 0.45 at 8.0 eV.", "The mean index rises by 0.0447 from 656 to 486 nm, for an Abbe number of 15.5, which doesn't count, since the crystal absorbs at or near those wavelengths.", "The mean indices, the absorption, its onsets and the efficiency are from n and k averaged over the three principal polarisations, whose permittivities are the eigenvalues of the complex tensor. The electronic permittivity is the mean of those eigenvalues in the static limit, and so needn't be the mean index squared.", "Sunlight (AM1.5G) offers 5.0 mA/cm² above the band gap of 2.60 eV, of which a film 500 nm thick on a mirror, with no reflection at its front, absorbs 0.9. With only the radiative loss of a perfect absorber with that gap, a film's efficiency would be 1.8%. That is as uncertain as the absorption near the edge.", "The shift exceeds the gap that it corrects, so the strength of the absorption near the edge is uncertain. Where that absorption is strong, the index is uncertain too, even at long wavelengths. In a magnet one shift for all transitions is crude, and those within an ion's own shell, which colour many such crystals, are missing.", "The remaining notes are on the crystal's structure and ground state.", "The crystal has moments on Cu, which has no U, and in our tests on such compounds the gap in r²SCAN+U was typically a third of HSE06's."]}, "run_times": {"this_property": ["HSE06 single point with band energies (44 atoms, 8 k-points, bands at 3 k-points, spin-polarised): 1.9 min on 32 vCPUs (Intel Xeon).", "r²SCAN+U single point with independent-particle optics, 2 runs (44 atoms, 72 k-points, spin-polarised): 4.5 min (1 k-point for the optics, 86 empty bands) and 98 min (160 empty bands, k·p interpolation between the k-points) on 16 vCPUs (Intel Xeon).", "Together these used 28 vCPU-hours."]}}